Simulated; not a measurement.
{"formula": "Sc6RhIr5", "space_group": "Cmmm", "property": "optical response and colour of a metal", "method": {"name": "r²SCAN", "program": "dft", "known_error": "In our tests on 21 metals, its reflectance near 633 nm missed the measured one by 4 percentage points in the median, but by 19 to 28 in copper, TiN and AuAl₂, and in an earlier test by 38 in VN."}, "notes": ["The spectrum is that of independent particles, without local fields or spin–orbit coupling. The free electrons' damping isn't calculated, but taken as 0.1 eV. The transitions between bands are smeared by 0.1 eV, and their lifetimes, which would smooth peaks and dips, are left out.", "A reflectance is a flat surface's at normal incidence, and the colour is that of its mirror reflection in daylight. They and ε are means over polarisations. The film is free-standing and has that mean ε, and the sunlight is AM1.5G. The sphere is far smaller than the wavelength, and a value for a range is a mean over photon energy. The dip is the lowest clear local minimum from 390 to 750 nm, and its place is only rough.", "The lowest plasmon is taken as the first energy at which ε₁ rises through zero with an ε₂ under 2, or under 5 if that zero is sharp. The strongest peak of energy loss can lie far higher. Over 8 eV ε₁ often grazes zero, so the plasmon can be many eV wide, and another zero could have counted. Its energy hasn't been tested against measurement."], "values": {"unscreened_plasma_energy_of_free_electrons_eV": 3.4, "least_unscreened_plasma_energy_over_polarisations_eV": 3.31, "polarisation_of_plasmon_and_onset": "none, as they are those of the mean ε", "lowest_plasmon_eV": 11.56, "interband_onset_eV": null, "reflectance_percent": {"450 nm": 31, "550 nm": 53, "633 nm": 65, "650 nm": 66}, "permittivity_at_633_nm": {"ε1": -9.1, "ε2": 12}, "dip_in_reflectance": {"wavelength_nm": 410, "reflectance_percent": 28}, "interband_ε2": {"0.5 eV": 95, "0.75 eV": 89, "1 eV": 61, "1.25 eV": 39, "1.5 eV": 23, "2 eV": 11, "3 eV": 6.4, "5 eV": 20}, "plasmonic_quality_−ε1/ε2_at_633_nm": 0.78, "colour_CIELAB": {"L*": 78, "a*": 3, "b*": 26, "C*": 26}, "sunlight_absorbed_by_an_opaque_piece_percent": 38, "daylight_through_a_10_nm_film_percent": 43, "width_of_hyperbolic_range_eV": 0.0, "absorption_of_a_small_sphere_in_water_um2_per_um3": {"400 to 700 nm": 23, "700 to 1350 nm": 3.8}, "mean_interband_ε2_from_800_to_2500_nm": 60}, "structure": {"cell": {"a": 4.543, "b": 13.629, "c": 6.418}, "sites": [["Sc", "4k", 0, 0, 0.2493], ["Sc", "8n", 0, 0.3335, 0.2492], ["Rh", "2b", 0.5, 0, 0], ["Ir", "2c", 0.5, 0, 0.5], ["Ir", "4i", 0, 0.1665, 0], ["Ir", "4j", 0, 0.1668, 0.5]], "relaxed_in": "r²SCAN", "starting_structure": "a calculated one from the Alexandria database"}, "ground_state": {"method": "r²SCAN", "program": "dft", "energy_above_hull_meV_per_atom": 2, "magnetic_order": "none"}, "notes_on_the_results": {"notes": ["The free electrons' plasma energy is 3.40 eV (3.4 along a, 3.3 along b and 3.5 along c). The mean ε₁ first rises through zero at 2.55 eV, but with an ε₂ of 6.3 that is too damped to count as a plasmon. The lowest zero that is sharp, or has little loss, is the plasmon at 11.56 eV.", "Up to 8 eV, the mean ε₂ of the transitions between bands has a local peak of 22 at 4.7 eV. It is already over 1 at 0.3 eV, the lowest energy that is looked at, so no onset is given. A clear window, in which it stays under 1 just above the plasmon, is looked for only where the plasmon lies under 5 eV.", "Between 0.5 and 5 eV, a small sphere of it in water absorbs with its most prominent peak at 2.46 eV, where its cross-section for each volume is 35 μm² per μm³ and ε is −1.4 + 6.7i. The sphere's plasmon needs ε₁ near −3.5 and a small ε₂."]}, "run_times": {"this_property": ["r²SCAN single point with independent-particle optics (12 atoms, 320 k-points, 80-point k-mesh for the optics, 206 bands, k·p interpolation between the k-points): 2.6 min on 4 vCPUs (AMD EPYC)."]}}